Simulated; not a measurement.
{"formula": "KMgScCl6", "space_group": "P-31c", "property": "orbital make-up of the electronic states", "method": {"name": "r²SCAN+rVV10, with Löwdin's projections of the states", "program": "our DFT code", "known_error": "In our tests on 61 crystals, our DFT code and VASP agreed within 0.05 eV on a centre and 1 point on a share nine times in ten, but another choice of orbitals often changes a share by 10 to 60% of itself, and typically moves a centre by 0.1 eV, or by 0.3 for an early metal's d and 0.7 for a metal's p."}, "notes": ["Our DFT code projects the states on free atoms' orbitals, made orthogonal by Löwdin's method, and our own script averages over energy, so counts and shares are approximate.", "A shell's centre is the mean energy of the middle 80% of its filled states, over all its element's atoms, and its marks are the means around their 10% and 90% points. Its count includes its share of the bonds, so a formally empty shell has one too.", "Energies are from the valence-band top, and states are counted down to −17 eV. A shell may have gaps between its marks, so its centre is a mean and needn't be a level. Weight in a distant band can pull a mark far out, and the centre too.", "The shares of the highest filled and the lowest empty state are means over any states that are degenerate with them. Those within 0.3 eV can differ, since a flatter band nearby can outweigh that state.", "The rest of the states lies in shells that aren't named, such as most elements' outer s, or in no orbital, as between the atoms. Most metals' empty p shells aren't projected on, so their neighbours' counts and shares take in part of that weight.", "The d shell of Sc is wide enough to take in part of the neighbours' states, so its weight in the filled states can be too high.", "The remaining notes are on the crystal's structure and ground state.", "The gap of a halide in r²SCAN+rVV10 is typically 25 to 35% too narrow, by our tests."], "values": {"filled_shells": {"K 3p": {"electrons_per_atom": 6.0, "centre_eV": -10.79, "lower_mark_eV": -10.8, "upper_mark_eV": -10.7}, "Sc 3d": {"electrons_per_atom": 1.5, "centre_eV": null, "lower_mark_eV": null, "upper_mark_eV": -0.8}, "Cl 3p": {"electrons_per_atom": 5.6, "centre_eV": -1.15, "lower_mark_eV": -2.4, "upper_mark_eV": -0.2}}, "shares_within_0.3_eV_of_the_valence_band_top_percent": {"Cl 3p": 99, "Sc 3d": 1, "the rest": 1}, "shares_within_0.3_eV_of_the_conduction_band_bottom_percent": {"Sc 3d": 87, "Cl 3p": 9, "the rest": 4}, "shares_of_the_highest_filled_state_percent": {"Cl 3p": 99, "Sc 3d": 1}, "shares_of_the_lowest_empty_state_percent": {"Sc 3d": 87, "Cl 3p": 5, "the rest": 7}}, "structure": {"cell": {"a": 6.478, "c": 13.387}, "sites": [["K", "2b", 0, 0, 0], ["Mg", "2c", "1/3", "2/3", 0.25], ["Sc", "2d", "2/3", "1/3", 0.25], ["Cl", "12i", 0.0008, 0.3717, 0.6435]], "relaxed_in": "r²SCAN+rVV10", "starting_structure": "a calculated one from the Alexandria database"}, "ground_state": {"method": "r²SCAN+rVV10", "program": "our DFT code", "energy_above_hull_meV_per_atom": 0, "magnetic_order": "none"}, "notes_on_the_results": {"notes": ["Part of Sc 3d lies far down, among the s bands, which pull its lower mark down to −10.6 eV, and can pull its centre too, which comes out at −2.29 eV, so neither is given as a value.", "The highest energy at which K 3p holds most of the states is −10.73 eV, and the next band begins 7.70 eV above that."]}, "run_times": {"this_property": ["Our DFT code, r²SCAN+rVV10 single point with density of states (18 atoms, 75 k-points, 500-point k-mesh for the density of states): 32 s on 16 vCPUs (Intel Xeon)."]}}